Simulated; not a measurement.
{"property": "core-level binding energies and their shifts (XPS)", "surface": "hydroxylated monoclinic HfO₂(-111), with 2.3 terminal OH and 2.3 bridging OH per nm²", "species": "BuPO3H2 (butylphosphonic acid), after a reaction on the surface. It is split into C4H10O3P (bonded to the surface's Hf) and H (bonded to the surface's O). Within the adsorbate 1 O–H bond opened. Within the slab 1 Hf–O bond opened and 1 Hf–O bond formed.", "structure_from": "r²SCAN+rVV10 in our DFT code relaxed it, after a search with a learned potential. That search was for the whole adsorbate and met this product on the way, so other products may lie lower, and the barrier to it wasn't calculated. In that functional it lies at -3.58 eV from the clean slab and the free adsorbate.", "series": ["Core levels of the products of the adsorption of butyl compounds, BuX, on hydroxylated monoclinic HfO₂(-111), with 2.3 terminal OH and 2.3 bridging OH per nm², changing the head group X", "Core levels of the products of the adsorption of BuPO3H2 on hydroxylated crystalline oxides, changing the oxide", "Core levels of the products of the adsorption of BuPO3H2 on the metals, nitrides and oxides that meet in selective deposition, changing the surface"], "slab": "The slab was cut from the bulk crystal, with 3 trilayers, of which the lowest is held. Water was split on it, at places that were sought with the learned potential PET-MAD and ranked in r²SCAN+rVV10. Its back has the same ending, which is held too. Here its cell has 23 H, 81 O, 36 Hf, 4 C and P in all, on 1.31 nm², which makes 0.76 of the added species per nm². A terminal OH can lean over to bridge two Hf at almost no change of energy, so an adsorbate can move it. On the like face of ZrO₂ every OH is bridging.", "definition": "A binding energy is the energy that takes one electron out of that atom's core shell, with the other electrons relaxed and the nuclei held, as in the main line of an X-ray photoelectron spectrum (XPS). It counts from the clean face's vacuum level, with the substrate's own lines held where they are on the clean face, as spectra are aligned in practice. A measured spectrum counts from the sample's Fermi level, and so lies several eV lower, so it's the distances between the lines here, the substrate's included, that compare with one. A shift is this line less the other, so that a positive one is a higher binding energy. Its initial-state part is the change in the depth of the shell's Kohn–Sham level without a hole, and its final-state part is the rest, which is negative where the hole is better screened. Satellites, multiplets and vibrations are left out.", "method": "Plane-wave PAW DFT in VASP 6.6.1, in r²SCAN, HSE06 and PBEsol, all on that one structure, with a cutoff of 450 eV, real-space projectors, Gaussian smearing of 0.05 eV, the Γ point, and the Coulomb kernel cut off across the vacuum. The PAW files are H, O, Hf_sv_GW, C and P_GW. Each energy is the difference of two self-consistent total energies, with and without the hole (ΔSCF). The hole is spherical and has no spin, and the rest of the core is frozen. The runs have no spin. The electron leaves the slab. Our own classical correction turns the thin slab, with a hole in every cell, into a thick solid with one hole. It treats the hole as a charge in a layered dielectric (after Komsa and Pasquarello, Phys. Rev. Lett. 110, 095505, 2013), whose permittivity is the slab's own answer to a field in r²SCAN. With a hole the bands' fillings are held, with few or no empty bands, so VASP's warnings of too few bands and of their order are expected. The energy is minimised until a step gains under 3 meV, or for at most 16 steps (twice, if those still gain over 30), in PBEsol from the ground state's orbitals, and then in each other functional from the last one's. That aims at the state which grows out of the ground state, though where the hole pulls an empty level down, electrons can drift into it. Charges are Bader's, from critic2, and count the hole's own. They're only a rough guide to a shift, since a hole makes its atom's basin swell, and the border between two atoms of one element moves easily. So a species' gain of Bader electrons overstates what the hole draws from the slab, most of all where its atom is bonded to the surface. A bond here is a distance within about 0.4 Å of the sum of two covalent radii.", "scale": "The calculation gives only differences, so each functional is made to match one measured line of each element, which no shift depends on: P 2p3/2 at 137.04 eV in PH3 gas (our estimate from the 136.87 eV of Perry et al., 1974, on a later calibration); O 1s at 539.9 eV in H2O gas (as given by Ozaki et al., 2016); C 1s at 290.84 eV in CH4 gas (as given by Wang and Chong, 2025); Hf 4f7/2 at 14.2 eV from the Fermi level in hafnium (as given by the X-Ray Data Booklet), with HSE06 made to match r²SCAN on HfCl4 gas instead. ", "known_errors": "Our lab check was on OH, water and small molecules on oxides, half of them on TiO₂. r²SCAN missed 14 measured shifts between two lines of one element in one sample by 0.30 eV on average, or 11% of their mean size (HSE06 by 0.31 eV and PBEsol by 0.29 eV), and by 1.1 at most, and had the right sign in 14 of the 14 of 0.2 eV or more. It missed 4 distances between lines of unlike elements by 0.34 eV on average, or 0.16% (HSE06 by 0.26 eV and PBEsol by 0.53 eV), and by 0.5 at most. That met our own marks. It had no case like this one, with such a species on this sort of substrate, so these values' errors may be larger. A transition metal's own line in a compound is less sure: r²SCAN missed 6 measured shifts of Ti, Cr, Fe and Co between gases by 0.45 eV on average, or 18% (HSE06 by 0.30 eV). The scale of Hf is set in a metallic crystal, and carries over to other materials less well. On such scales r²SCAN's binding energies of gases were off from measurements by -0.1 to +0.1 eV for Sn, -1.2 to -0.3 eV for Ti, -1.1 to -0.3 eV for Cr, +0.3 to +0.4 eV for Fe and +0.2 to +0.9 eV for Co (at most 0.3%), and no other element was tested. A distance between such a line and another element's has that error too, and shifts between like compounds should be surer. On the molecules by which we chose the PAW files, r²SCAN's shifts differed on average from those of all-electron PySCF, whose whole core relaxes, by 0.25 eV for P (7%; 6 molecules; 0.10 eV in the final-state part alone), 0.03 eV for O (2%; 8 molecules; 0.05 eV in the final-state part alone), 0.05 eV for C (1%; 10 molecules; 0.03 eV in the final-state part alone) and 0.04 eV for Hf (2%; 3 molecules; 0.25 eV in the final-state part alone). In tests on a few insulators and semiconductors, a line moved by 0.03 eV on average and 0.16 at most with the holes twice as far apart, at the same coverage (21 holes, in PBEsol); by 0.03 eV on average and 0.10 at most with a thicker slab (9 holes, in PBEsol); by 0.01 eV on average and 0.08 at most with a finer k-mesh (15 holes, in PBEsol); by 0.03 eV on average and 0.13 at most with a cutoff of 600 eV and exact projectors (9 holes, in r²SCAN). Between our thin slabs of one compound, the distance of the substrate's own lines from each other varies by up to about 0.4 eV (0.7 in SrTiO₃). No shift of a surface species from a free molecule was checked against measurements, and such a one also has the error of the face's vacuum level. The lines are for this coverage, and include the field of the species in the other cells. In three PBEsol tests outside metals, a quarter of the coverage moved a line by 0.14 to 0.37 eV, or 14 to 27% of the species' change to the vacuum level. A line also depends on its structure: bonds 0.02 Å shorter moved one molecule's Hf 4f by 0.22 eV.", "substrate": {"about": "Its own lines are of a hole on one atom near the clean slab's middle, which is only 5 Å under its outermost atoms, moved by their initial-state shifts to the mean of that element's atoms there.", "binding_energy_eV": {"Hf 4f7/2": {"r²SCAN": 21.33, "HSE06": 21.31, "PBEsol": 20.97}, "O 1s": {"r²SCAN": 535.2, "HSE06": 535.2, "PBEsol": 535.35}}, "standard_deviation_of_those_atoms'_levels_in_r²SCAN_eV": {"Hf": 0.05, "O": 0.21}, "electronic_permittivity_in_the_slab's_middle_in_r²SCAN": 4.5, "change_of_the_vacuum_level_from_the_clean_face's_in_r²SCAN_eV": -0.53}, "lines": [{"line": "P 2p3/2", "atom": "P1", "which_is": "P in C4H10O3P, bonded to 3 O and C", "atoms_like_it_with_itself": 1, "bond_lengths_ang": {"O": [1.52, 1.54, 1.57], "C": [1.79]}, "height_over_the_clean_face's_outermost_heavy_atom_ang": 0.9, "binding_energy_eV": {"r²SCAN": 138.36, "HSE06": 138.47, "PBEsol": 138.08}, "shifts": [{"from": "free BuPO3H2's P bonded to 3 O and C", "eV": {"r²SCAN": -0.89, "HSE06": -0.9, "PBEsol": -0.95}, "initial-state_part_in_r²SCAN_eV": 0.48, "final-state_part_in_r²SCAN_eV": -1.37}], "in_r²SCAN": {"bader_charge_without_and_with_the_hole_e": [3.52, 2.83], "species'_gain_of_bader_electrons_with_the_hole": 0.18, "correction_for_the_hole's_images_already_included_eV": 2.74}}, {"line": "O 1s", "atom": "O2", "which_is": "O in C4H10O3P, bonded to P, and to Hf of the surface", "atoms_like_it_with_itself": 2, "bond_lengths_ang": {"P": [1.52], "surface Hf": [2.14]}, "height_over_the_clean_face's_outermost_heavy_atom_ang": 0.3, "binding_energy_eV": {"r²SCAN": 536.34, "HSE06": 536.32, "PBEsol": 536.37}, "shifts": [{"from": "the substrate's own line", "eV": {"r²SCAN": 1.13, "HSE06": 1.12, "PBEsol": 1.02}, "initial-state_part_in_r²SCAN_eV": 0.12, "final-state_part_in_r²SCAN_eV": 1.01}, {"from": "free BuPO3H2's O bonded to P", "eV": {"r²SCAN": -0.38, "HSE06": -0.39, "PBEsol": -0.45}, "initial-state_part_in_r²SCAN_eV": 1.12, "final-state_part_in_r²SCAN_eV": -1.5}], "in_r²SCAN": {"bader_charge_without_and_with_the_hole_e": [-1.49, -0.85], "species'_gain_of_bader_electrons_with_the_hole": 0.19, "range_of_the_like_atoms'_initial-state_shifts_from_this_one_eV": [0.0, 0.23], "correction_for_the_hole's_images_already_included_eV": 2.64}}, {"line": "C 1s", "atom": "C3", "which_is": "C in C4H10O3P, bonded to 2 H, C and P", "atoms_like_it_with_itself": 1, "bond_lengths_ang": {"H": [1.09, 1.09], "C": [1.53], "P": [1.79]}, "height_over_the_clean_face's_outermost_heavy_atom_ang": 2.5, "binding_energy_eV": {"r²SCAN": 290.26, "HSE06": 290.33, "PBEsol": 290.28}, "shifts": [{"from": "free BuPO3H2's C bonded to 2 H, C and P", "eV": {"r²SCAN": -0.59, "HSE06": -0.58, "PBEsol": -0.63}, "initial-state_part_in_r²SCAN_eV": 0.38, "final-state_part_in_r²SCAN_eV": -0.97}], "in_r²SCAN": {"bader_charge_without_and_with_the_hole_e": [-0.65, -1.37], "species'_gain_of_bader_electrons_with_the_hole": 0.13, "correction_for_the_hole's_images_already_included_eV": 2.95}}, {"line": "O 1s", "atom": "O4", "which_is": "O in C4H10O3P, bonded to H and P", "atoms_like_it_with_itself": 1, "bond_lengths_ang": {"H": [1.0], "P": [1.57]}, "hydrogen_bonds": ["donated to O, 1.66 Å from the H"], "height_over_the_clean_face's_outermost_heavy_atom_ang": 1.3, "binding_energy_eV": {"r²SCAN": 537.81, "HSE06": 537.81, "PBEsol": 537.74}, "shifts": [{"from": "the substrate's own line", "eV": {"r²SCAN": 2.6, "HSE06": 2.62, "PBEsol": 2.39}, "initial-state_part_in_r²SCAN_eV": 1.0, "final-state_part_in_r²SCAN_eV": 1.6}, {"from": "free BuPO3H2's O bonded to H and P", "eV": {"r²SCAN": -1.67, "HSE06": -1.65, "PBEsol": -1.71}, "initial-state_part_in_r²SCAN_eV": -0.18, "final-state_part_in_r²SCAN_eV": -1.49}], "in_r²SCAN": {"bader_charge_without_and_with_the_hole_e": [-1.48, -0.85], "species'_gain_of_bader_electrons_with_the_hole": 0.17, "correction_for_the_hole's_images_already_included_eV": 2.72}}, {"line": "C 1s", "atom": "C5", "which_is": "C in C4H10O3P, bonded to 2 H and 2 C", "atoms_like_it_with_itself": 2, "bond_lengths_ang": {"H": [1.1, 1.1], "C": [1.52, 1.52]}, "height_over_the_clean_face's_outermost_heavy_atom_ang": 3.7, "binding_energy_eV": {"r²SCAN": 290.47, "HSE06": 290.52, "PBEsol": 290.49}, "shifts": [{"from": "free BuPO3H2's C bonded to 2 H and 2 C (the mean of 2 such atoms, at 290.74 eV in r²SCAN, which lie from 290.71 to 290.77)", "eV": {"r²SCAN": -0.27, "HSE06": -0.26, "PBEsol": -0.31}, "initial-state_part_in_r²SCAN_eV": 0.44, "final-state_part_in_r²SCAN_eV": -0.71}], "in_r²SCAN": {"bader_charge_without_and_with_the_hole_e": [0.08, -1.05], "species'_gain_of_bader_electrons_with_the_hole": 0.08, "range_of_the_like_atoms'_initial-state_shifts_from_this_one_eV": [0.0, 0.27], "correction_for_the_hole's_images_already_included_eV": 3.15}}, {"line": "C 1s", "atom": "C6", "which_is": "C in C4H10O3P, bonded to 3 H and C", "atoms_like_it_with_itself": 1, "bond_lengths_ang": {"H": [1.09, 1.09, 1.09], "C": [1.52]}, "height_over_the_clean_face's_outermost_heavy_atom_ang": 3.4, "binding_energy_eV": {"r²SCAN": 290.36, "HSE06": 290.4, "PBEsol": 290.34}, "shifts": [{"from": "free BuPO3H2's C bonded to 3 H and C", "eV": {"r²SCAN": -0.26, "HSE06": -0.24, "PBEsol": -0.31}, "initial-state_part_in_r²SCAN_eV": 0.47, "final-state_part_in_r²SCAN_eV": -0.73}], "in_r²SCAN": {"bader_charge_without_and_with_the_hole_e": [0.05, -1.08], "species'_gain_of_bader_electrons_with_the_hole": 0.06, "correction_for_the_hole's_images_already_included_eV": 3.14}}, {"line": "Hf 4f7/2", "atom": "Hf7", "which_is": "surface Hf bonded to 6 O, and to O of the species", "atoms_like_it_with_itself": 2, "bond_lengths_ang": {"O": [2.1, 2.12, 2.15, 2.17, 2.18, 2.25], "species O": [2.14]}, "height_over_the_clean_face's_outermost_heavy_atom_ang": -1.8, "binding_energy_eV": {"r²SCAN": 21.45, "HSE06": 21.44, "PBEsol": 21.08}, "shifts": [{"from": "the substrate's own line", "eV": {"r²SCAN": 0.12, "HSE06": 0.13, "PBEsol": 0.11}, "initial-state_part_in_r²SCAN_eV": 0.04, "final-state_part_in_r²SCAN_eV": 0.08}], "in_r²SCAN": {"bader_charge_without_and_with_the_hole_e": [2.69, 2.83], "correction_for_the_hole's_images_already_included_eV": 2.39}}, {"line": "O 1s", "atom": "O8", "which_is": "surface O bonded to 2 H and Hf", "atoms_like_it_with_itself": 1, "bond_lengths_ang": {"H": [0.97, 1.0], "Hf": [2.29]}, "hydrogen_bonds": ["donated to O, 1.68 Å from the H"], "height_over_the_clean_face's_outermost_heavy_atom_ang": 0.4, "binding_energy_eV": {"r²SCAN": 538.53, "HSE06": 538.55, "PBEsol": 538.42}, "shifts": [{"from": "the substrate's own line", "eV": {"r²SCAN": 3.33, "HSE06": 3.35, "PBEsol": 3.07}, "initial-state_part_in_r²SCAN_eV": 1.39, "final-state_part_in_r²SCAN_eV": 1.94}], "in_r²SCAN": {"bader_charge_without_and_with_the_hole_e": [-1.32, -0.85], "correction_for_the_hole's_images_already_included_eV": 2.57}}, {"line": "Hf 4f7/2", "atom": "Hf9", "which_is": "surface Hf bonded to 7 O", "atoms_like_it_with_itself": 1, "bond_lengths_ang": {"O": "2.05 to 2.29"}, "height_over_the_clean_face's_outermost_heavy_atom_ang": -1.8, "binding_energy_eV": {"r²SCAN": 21.47, "HSE06": 21.46, "PBEsol": 21.1}, "shifts": [{"from": "the substrate's own line", "eV": {"r²SCAN": 0.14, "HSE06": 0.16, "PBEsol": 0.13}, "initial-state_part_in_r²SCAN_eV": 0.04, "final-state_part_in_r²SCAN_eV": 0.1}], "in_r²SCAN": {"bader_charge_without_and_with_the_hole_e": [2.66, 2.81], "correction_for_the_hole's_images_already_included_eV": 2.36}}], "agreement_of_the_functionals": {"shifts_whose_sign_they_agree_on": 11, "shifts_whose_sign_they_disagree_on": 0, "their_mean_span": "0.09 eV, or 9% of the shifts' mean size"}, "clean_face's_top_atoms'_binding_energies_in_r²SCAN_eV": ["O bonded to H and Hf, 0.0 Å deep: 535.96", "Hf bonded to 7 O, 1.9 Å deep: 21.28", "Hf bonded to 7 O, 2.2 Å deep: 21.59", "O bonded to H and 2 Hf, 0.6 Å deep: 536.22", "O bonded to 3 Hf, 1.3 Å deep: 534.75", "O bonded to 3 Hf, 1.2 Å deep: 535.15", "Hf bonded to 6 O, 1.9 Å deep: 21.52", "O bonded to 4 Hf, 2.8 Å deep: 535.51", "O bonded to 3 Hf, 2.0 Å deep: 534.75", "O bonded to 3 Hf, 1.7 Å deep: 535.11", "O bonded to 3 Hf, 3.2 Å deep: 535.19"], "structure": {"about": "In Å, with z along the outward normal. The atoms with lines are numbered, and the rest of the species and the slab's nearest atoms follow.", "cell_ang": [[11.87, 0.0, 0.0], [-4.945, 11.033, 0.0], [0.0, 0.0, 26.0]], "atoms": ["P1 0.00 0.00 0.00", "O2 -1.38 0.07 -0.63", "C3 -0.13 -0.82 1.58", "O4 0.55 1.43 0.33", "C5 -0.80 -3.01 2.71", "C6 -1.13 -4.48 2.48", "Hf7 -1.93 0.16 -2.70", "O8 4.33 -3.55 -0.56", "Hf9 3.66 -3.52 -2.75", "C -0.46 -2.30 1.41", "O 1.02 -0.78 -0.84", "H -1.98 -4.59 1.80", "H -0.28 -5.01 2.02", "H -1.38 -4.99 3.41", "H 0.04 -2.92 3.40", "H -1.65 -2.51 3.18", "H 0.39 -2.80 0.94", "H -1.31 -2.40 0.72", "H -0.91 -0.30 2.15", "H 0.82 -0.69 2.12", "H 0.38 2.13 -0.36", "H 4.66 -2.65 -0.40", "H 5.13 -4.14 -0.52", "O 0.28 3.31 -1.53", "O 3.72 -3.78 -4.79", "H 0.08 -3.54 -0.97", "O -1.88 -0.13 -4.77", "Hf 1.19 -1.06 -2.93", "O 0.09 0.79 -2.90", "O 5.71 -2.94 -2.83", "O 2.42 -5.12 -2.10", "O 3.22 -1.47 -2.30", "H 0.78 4.08 -1.16", "O 4.80 -5.34 -2.85", "O -3.19 -1.48 -2.12", "O -2.34 2.25 -2.29", "O -0.76 -1.68 -2.80", "O -3.97 0.60 -3.54", "O 1.60 -3.07 -3.52", "O 6.45 -5.12 -0.89", "O -0.43 -4.12 -1.54", "H -3.84 1.82 -0.43", "Hf 1.35 2.33 -3.24", "O 3.11 2.30 -2.11", "H 7.24 -5.13 -0.35"]}, "run_times": ["the ground state of a slab in VASP, in PBEsol and then r²SCAN and then HSE06, with its answer to a field (145 atoms): 3,414 s on 16 vCPUs (Intel Xeon).", "a core hole of a slab in VASP, in PBEsol and then r²SCAN and then HSE06, 9 runs (145 atoms): 2,020 to 3,950 s each on 16 vCPUs (AMD EPYC, Intel Xeon)."]}